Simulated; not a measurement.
{"formula": "Cu2ZnGeSe2S2", "space_group": "Pmn2_1", "property": "elastic stiffness", "method": {"name": "r²SCAN, from the stresses under strains of about 1% with the atoms relaxed, at 0 K", "program": "dft", "known_error": "In our tests of r²SCAN on semiconductors and insulators without moments, the bulk modulus was typically 6% from the measured one (167 crystals), and the shear modulus 4%, mostly too high (57)."}, "notes": ["The constants are the independent ones, in Voigt's notation, with x along a and y in the plane of a and b.", "The first three moduli are a polycrystal's, as Hill's means of Reuss's and Voigt's bounds, and they give the sound speeds and the Debye temperature. The hydrostatic bulk modulus is a single crystal's, in the limit of zero pressure. The minimum conductivity is Cahill's estimate of what vibrations alone would carry in the same solid fully disordered, at high temperature, and isn't the crystal's.", "An elastically stable crystal can still have unstable vibrations.", "The remaining notes are on the crystal's structure and ground state.", "r²SCAN puts Cu's and Ag's filled d levels too high, so such a compound's gap is typically 0.6 to 1.1 eV too narrow, and can close."], "caution": "The crystal's structure or ground state is in some doubt; see the notes after the results.", "structure": {"cell": {"a": 7.672, "b": 6.646, "c": 6.309}, "sites": [["Cu", "4b", 0.249, 0.1895, 0], ["Zn", "2a", 0, 0.3541, 0.485], ["Ge", "2a", 0, 0.6616, 0.9889], ["Se", "4b", 0.2479, 0.8385, 0.1195], ["S", "2a", 0, 0.3431, 0.1126], ["S", "2a", 0, 0.6768, 0.6288]], "relaxed_in": "r²SCAN", "starting_structure": "a calculated one from the Materials Project"}, "values": {"bulk_modulus_GPa": 73.7, "shear_modulus_GPa": 33.5, "young_modulus_GPa": 87.3, "poisson_ratio": 0.3, "elastically_stable": true, "elastic_constants_GPa": {"C11": 125, "C12": 53.7, "C13": 40.2, "C22": 117, "C23": 41.5, "C33": 151, "C44": 28.3, "C55": 27.7, "C66": 30.3}, "density_g_per_cm3": 5.03, "hydrostatic_bulk_modulus_GPa": 73.6, "bulk_modulus_bounds_GPa": [73.6, 73.8], "shear_modulus_bounds_GPa": [32.6, 34.4], "universal_anisotropy_index": 0.29, "bulk_over_shear_modulus": 2.2, "young_moduli_along_x_y_z_GPa": [96.8, 89.9, 132], "linear_compressibilities_along_x_y_z_per_TPa": [4.56, 5.01, 4.02], "longitudinal_sound_speed_km_per_s": 4.85, "transverse_sound_speed_km_per_s": 2.58, "mean_sound_speed_km_per_s": 2.88, "debye_temperature_K": 316, "minimum_lattice_thermal_conductivity_W_per_m_K": 0.75}, "ground_state": {"method": "r²SCAN", "program": "dft", "energy_above_hull_meV_per_atom": 7, "magnetic_order": "none"}, "notes_on_the_results": {"notes": ["The remaining notes are on the crystal's structure and ground state.", "Learned potentials relaxed some other structures of this formula and put them higher, and DFT didn't calculate them, so one may still be lower."]}, "run_times": {"this_property": ["r²SCAN relaxation in a fixed cell for the elastic constants, 7 runs (16 atoms, 160 k-points): from 32 s (2 steps) to 2.4 min (5 steps) on 16 vCPUs, summing to 10 min."]}}